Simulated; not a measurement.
{"formula": "AgScS2", "space_group": "R3m", "property": "Bader charges", "method": {"name": "r²SCAN, with Bader's analysis of the density", "program": "our DFT code", "known_error": "In our tests on over 100 crystals, our DFT code's and VASP's mean charges of an element differed by 0.01 e in the median, and by about 0.3 e at most, in perchlorates, where our DFT code's match a calculation with all the electrons."}, "notes": ["A Bader charge is not an oxidation state: in a salt it's usually smaller, and in an alloy it also counts how the atoms share the space.", "Our own script averages the atoms' charges, and gives any maximum of the density on a bond between two like atoms of a non-metal or metalloid to those atoms.", "The remaining notes are on the crystal's structure and ground state.", "r²SCAN puts Cu's and Ag's filled d levels too high, so such a compound's gap is typically 0.6 to 1.1 eV too narrow, and can close."], "structure": {"cell": {"a": 3.743, "c": 20.631}, "sites": [["Ag", "3a", 0, 0, 0], ["Sc", "3a", 0, 0, 0.1506], ["S", "3a", 0, 0, 0.4106], ["S", "3a", 0, 0, 0.8825]], "relaxed_in": "r²SCAN", "starting_structure": "a calculated one from the Materials Project"}, "values": {"mean_charges_e": {"Ag": 0.45, "Sc": 1.86, "S": -1.16}, "mean_basin_volumes_Å3": {"Ag": 21.9, "Sc": 10.0, "S": 25.8}}, "ground_state": {"method": "r²SCAN", "program": "our DFT code", "energy_above_hull_meV_per_atom": 0, "magnetic_order": "none"}, "run_times": {"this_property": ["Our DFT code, r²SCAN single point with Bader charges (4 atoms, 500 k-points): 7 s on 4 vCPUs (AMD EPYC)."]}}